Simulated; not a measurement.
{"formula": "Sr2MnTe2F2", "space_group": "P-4m2", "property": "band gap and magnetic moments under pressure", "method": {"name": "r²SCAN, from cells of slightly less and more volume with the shape and atoms relaxed, at 0 K", "program": "dft", "known_error": "In our tests of r²SCAN on nine mostly stiff crystals without moments, the gap's dE/d ln V was on average 1.0 eV from the measured one and its dE/dP 7 meV per GPa, though a soft crystal's error per GPa can be many times that, and those tests say nothing of a magnet's slopes."}, "notes": ["The slopes leave out spin–orbit coupling, which can change them.", "The remaining notes are on the crystal's structure and ground state.", "r²SCAN can choose the wrong magnetic order, or give one to a crystal that really has none."], "caution": "Some of these results are doubtful; see the notes after them.", "structure": {"cell": {"a": 4.254, "c": 9.516}, "sites": [["Sr", "2g", 0, 0.5, 0.3603], ["Mn", "1a", 0, 0, 0], ["Te", "2g", 0, 0.5, 0.8216], ["F", "1c", 0.5, 0.5, 0.5], ["F", "1d", 0, 0, 0.5]], "relaxed_in": "r²SCAN", "starting_structure": "a calculated one from the Open Quantum Materials Database"}, "values": {"gap_slope_with_pressure_meV_per_GPa": -7.0, "gap_slope_with_log_volume_eV": 0.33, "least_direct_gap_slope_with_log_volume_eV": 0.25, "log_moment_slope_with_log_volume": 0.2, "hydrostatic_bulk_modulus_GPa": 47.1}, "ground_state": {"method": "r²SCAN", "program": "dft", "energy_above_hull_meV_per_atom": 5, "band_gap_eV": 1.95, "band_gap_with_spin_orbit_eV": 1.92, "magnetic_order": "antiferromagnetic"}, "notes_on_the_results": {"notes": ["With 2% less and more volume (steps of 0.02 in ln V), and the shape and atoms relaxed, in the same magnetic order, the pressure changes by +0.98 and −0.90 GPa, which is a bulk modulus of 47.1 GPa. Each 1% of volume changes a by 0.28% and c by 0.45%.", "The r²SCAN gap changes by −9 meV when squeezed and by +5 meV when stretched, so dE/d ln V is 0.33 eV and dE/dP is −7.0 meV per GPa. The two sides differ, so that slope is rough.", "The least direct gap changes by −7 meV when squeezed and by +3 meV when stretched, so its dE/d ln V is 0.25 eV and its dE/dP is −5.3 meV per GPa. The two sides differ, so that slope is rough.", "The integral of the spin density's size, which is 0.68 μB per atom, changes by −0.41% when squeezed and by +0.38% when stretched, so d ln m/d ln V is 0.20.", "A slope of under 1 eV in the volume is within the method's error, so even its sign is unsure.", "The remaining notes are on the crystal's structure and ground state.", "Without a U, the gap in r²SCAN of a compound with moments on an open d shell can be several times too narrow."]}, "run_times": {"this_property": ["r²SCAN relaxation in a fixed cell, 5 runs (14 atoms, 108 k-points, spin-polarised): from 16 s (1 step) to 23 s (4 steps) on 16 vCPUs (AMD EPYC), summing to 95 s.", "r²SCAN single point with band energies, 3 runs (14 atoms, 108 k-points, bands at 48 k-points, spin-polarised): 25 to 31 s each on 16 vCPUs (AMD EPYC), summing to 86 s.", "Together these used 48 vCPU-minutes."]}}